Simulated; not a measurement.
{"formula": "MgPd8Te2", "space_group": "C2/m", "property": "Bader charges", "method": {"name": "r²SCAN, with Bader's analysis of the density", "program": "our DFT code", "known_error": "In our tests on over 100 crystals, our DFT code's and VASP's mean charges of an element differed by 0.01 e in the median, and by about 0.3 e at most, in perchlorates, where our DFT code's match a calculation with all the electrons."}, "notes": ["Sites are numbered by element in the order of the structure's list, and are given only where an element's atoms differ by 0.05 e or more.", "A Bader charge is not an oxidation state: in a salt it's usually smaller, and in an alloy it also counts how the atoms share the space.", "Our own script averages the atoms' charges, and gives any maximum of the density on a bond between two like atoms of a non-metal or metalloid to those atoms.", "Electrons between the atoms, as in an electride, count as an atom's unless the density has a maximum there.", "The values leave out spin–orbit coupling."], "values": {"mean_charges_e": {"Mg": 1.61, "Pd": -0.28, "Te": 0.31}, "charges_of_unlike_sites_e": {"Pd1": -0.25, "Pd2": -0.22, "Pd3": -0.29, "Pd4": -0.36}, "mean_basin_volumes_Å3": {"Mg": 5.5, "Pd": 17.5, "Te": 20.4}}, "structure": {"cell": {"a": 15.344, "b": 4.089, "c": 6.297, "beta": 109.57}, "sites": [["Mg", "2a", 0, 0, 0], ["Pd", "4i", 0.0842, 0, 0.4572], ["Pd", "4i", 0.1758, 0, 0.9403], ["Pd", "4i", 0.3633, 0, 0.7969], ["Pd", "4i", 0.4642, 0, 0.2556], ["Te", "4i", 0.309, 0, 0.338]], "relaxed_in": "r²SCAN", "starting_structure": "a calculated one from the Alexandria database"}, "ground_state": {"method": "r²SCAN", "program": "our DFT code", "energy_above_hull_meV_per_atom": 25, "magnetic_order": "none"}, "run_times": {"this_property": ["Our DFT code, r²SCAN single point with Bader charges (11 atoms, 512 k-points): 22 s on 16 vCPUs (AMD EPYC)."]}}